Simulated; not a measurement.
{"material": "amorphous Si₃₈Zr₃₆La₂₆ oxide", "nominal_atomic_percent": {"La": 9.06, "O": 65.16, "Si": 13.24, "Zr": 12.54}, "how_its_cells_were_made": "The learned potential PET-MAD-S 1.6 cooled 6 melts of about 100 atoms (starting temperature 3800 to 4400 K) at 83 to 97 K/ps, with its pressure corrected to DFT's, to 45% of their starting temperature, and then to 300 K in a few ps. VASP, in r²SCAN+rVV10 without spin, then relaxed each glass's atoms and volume at 0 K. Springs kept the hot anions from pairing. So fast a quench leaves more disorder than a real glass has, and the composition may really crystallise or unmix.", "cell": "Number 2 of 6. One cell's values scatter about the glass's.", "atoms_in_the_cell": {"La": 8, "O": 64, "Si": 14, "Zr": 12}, "structure": {"method": "A learned potential's quench, last relaxed in r²SCAN+rVV10 by our DFT code.", "cubic_cell_side_angstrom": 11.045, "positions_angstrom": {"La": [[7.46, 8.19, 8.63], [3.99, 7.41, 2.95], [4.91, 10.18, 0.27], [0.02, 9.77, 0.24], [10.85, 3.34, 10.88], [9.78, 3.03, 6.46], [5.88, 4.64, 7.56], [4.63, 3.28, 2.7]], "O": [[9.3, 8.39, 1.4], [10.61, 0.24, 3.35], [0.56, 2.24, 1.99], [0.68, 7.49, 0.86], [6.81, 0.85, 10.16], [9.59, 2.84, 3.63], [3.01, 2.89, 1.21], [0.55, 0.25, 9.16], [2.67, 3.66, 4.15], [6.51, 7.59, 3.64], [8.42, 7.94, 5.49], [3.81, 4.92, 9.14], [4.51, 5.4, 4.1], [8.98, 4.83, 10.35], [0.36, 5.1, 1.38], [5.34, 7.44, 1.13], [9.43, 6.6, 8.46], [7.95, 0.98, 2.95], [1.48, 8.49, 9.32], [6.84, 5.79, 5.78], [3.79, 9.68, 2.31], [5.31, 0.9, 2.4], [4.94, 10.46, 6.82], [6.17, 10.71, 4.46], [2.34, 2.24, 7.57], [2.24, 0.01, 5.38], [9.06, 1.75, 8.93], [3.52, 8.34, 7.48], [5.48, 4.74, 0.93], [5.96, 8.1, 6.34], [4.43, 1.63, 5.05], [8.25, 4.35, 7.74], [1.24, 5.54, 10.06], [10.11, 0.76, 6.46], [7.18, 3.47, 2.65], [7.54, 2.27, 5.2], [3.91, 8.92, 4.9], [9.29, 0.02, 10.72], [4.37, 1.5, 9.99], [3.98, 7.99, 10.07], [6.4, 3.41, 9.91], [9.82, 6.49, 3.72], [10.69, 4.17, 8.51], [2.14, 6.19, 4.93], [9.78, 9.01, 9.21], [8.53, 2.46, 0.44], [6.25, 6.24, 9.34], [0.75, 4.31, 6.14], [1.51, 6.31, 7.56], [6.78, 9.92, 1.96], [3.51, 4.4, 6.47], [10.74, 8.89, 4.37], [8.06, 6.03, 1.39], [2.61, 1.07, 3.05], [6.9, 8.82, 10.65], [0.61, 1.98, 4.81], [10.97, 9.47, 6.97], [5.91, 2.01, 7.82], [1.73, 2.95, 9.87], [2.96, 6.09, 1.03], [10.76, 6.88, 6.03], [1.91, 0.55, 0.45], [3.35, 10.3, 9.3], [7.76, 10.6, 7.46]], "Si": [[2.11, 1.66, 1.63], [3.25, 4.94, 4.96], [9.3, 5.01, 8.76], [7.99, 2.46, 3.62], [10.87, 1.82, 3.39], [3.05, 8.75, 9.0], [8.39, 1.29, 10.36], [6.91, 7.27, 5.19], [9.88, 7.64, 4.84], [1.44, 6.06, 0.52], [4.55, 8.96, 6.38], [1.02, 5.88, 6.08], [6.62, 0.11, 2.95], [5.81, 1.97, 9.46]], "Zr": [[2.05, 4.37, 8.42], [3.92, 10.84, 3.97], [9.98, 6.58, 1.78], [7.23, 8.03, 1.49], [4.66, 6.09, 10.62], [9.81, 10.89, 8.27], [2.57, 2.15, 5.57], [0.25, 10.67, 5.23], [2.37, 1.11, 9.34], [7.36, 4.22, 0.6], [6.47, 0.63, 6.38], [0.03, 7.84, 8.09]]}}, "density": {"method": "The volume that VASP's r²SCAN+rVV10 gave after the learned potential's quench.", "known_error": "It was 4% from the measured density (root mean square) in 45 oxide glasses and dense films.", "g_per_cm3": 4.47}, "thermal_conductivity": {"method": "Calculated by the harmonic theory of Allen and Feldman, in r²SCAN+rVV10 without spin, by our plane-wave PAW DFT code. That relaxed the cell's atoms again at its volume, to 0.003 eV/Å, and found its force constants by perturbation theory, at 500 eV and Γ. They were interpolated to 4×4×4 wavevectors, with the long-ranged forces of the Born charges. A mode's diffusivity sums its couplings to the others by the heat flux, and we gave that sum's delta function a Gaussian's standard deviation of 1.2 meV, which is four spacings of the lower half of the modes. The modes have Bose–Einstein statistics, and the structure is frozen at every temperature. Anharmonicity, the long free paths of sound waves, any electrons' heat and a film's interfaces are left out.", "known_error": "It usually reads low, and it failed its check on films. For about 55 bulk oxide glasses at room temperature, it gave a median 0.8 of the measured value, and 0.65 to 1.1 for eight in ten. About a quarter of those were measured as diffusivities, which we multiplied by our own heat capacities. For 19 oxide and nitride films the median was 0.8 too, but that range was 0.5 to 1.6, and it predicted the changes between one laboratory's films no better than assuming none. In–Zn and In–Ga–Zn oxides read 0.45 to 0.75, and no oxide of Hf or Zr could be checked. Other temperatures are nearly unchecked, and the cold values can be much lower still, as Si₃N₄'s was at 100 K.", "at_300_k_w_per_m_k": 0.735, "along_x_y_and_z_at_300_k_w_per_m_k": [0.787, 0.717, 0.7], "by_temperature_w_per_m_k": {"100 K": 0.381, "150 K": 0.519, "200 K": 0.616, "250 K": 0.685, "300 K": 0.735, "400 K": 0.799, "500 K": 0.838, "600 K": 0.861}}, "dielectric_response": {"method": "Perturbation theory in r²SCAN+rVV10 by our DFT code, on a shifted 2×2×2 mesh, with the ions' part from the harmonic modes at Γ. One soft mode can dominate that part in a cell.", "known_error": "These weren't themselves checked against measurements. In 356 oxide cells both constants were a median 2% above those of a method in VASP, whose static constant erred by about 25% against measured oxides. That one was 1.6 to 1.8 times too high for five of nine films with much La or Zr, and only 0.4 to 0.6 of the four highest measured constants, those of Nb₂O₅, SrTa₂O₆, LaLuO₃ and a bismuth borate.", "electronic_dielectric_constant": 3.48, "static_dielectric_constant": 14.5, "mean_born_charges_e": {"La": 4.1, "O": -2.15, "Si": 3.33, "Zr": 4.86}}, "run_times": ["r²SCAN+rVV10 relaxation, perturbation theory with a field and Allen–Feldman sums in our DFT code (98 atoms): 456 s on 16 vCPUs (AMD EPYC)."]}